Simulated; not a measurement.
{"formula": "Ag2(NO3)Br", "space_group": "Pnma", "property": "point defect", "of": {"defect": "interstitial H"}, "method": {"name": "r²SCAN supercell at one k-point, searched from several starting structures in PBEsol, corrected for its size, and set against HSE06's band edges", "program": "VASP 6.6.1, with our DFT code for the band edges and the permittivity, and pydefect 0.10.1 for the correction"}, "notes": ["Steam and hydrogen's other gaseous compounds are counted only as solids at 0 K, so in a crystal that hydrogen reduces easily the true formation energy is higher.", "Only its likeliest places were calculated, so a lower one may have been missed. Only the nearest neighbours are listed, so longer bonds may be left out. HSE06 often makes so wide a gap too narrow, by a few tenths of an eV or, in the widest, by over 2 eV, so levels may lie further from one edge or both than is given, and one just inside the true gap may be missed. The edges' error also passes into the formation energies of charged states, and of those with a shallow or localised carrier.", "The remaining notes are on the crystal's structure and ground state.", "r²SCAN puts Cu's and Ag's filled d levels too high, so such a compound's gap is typically 0.8 to 1.5 eV too narrow, and can close."], "caution": "Some of these results are doubtful; see the notes after them.", "structure": {"cell": {"a": 6.734, "b": 5.08, "c": 13.001}, "sites": [["Ag", "4c", 0.1399, 0.25, 0.2486], ["Ag", "4c", 0.2599, 0.25, 0.9733], ["N", "4c", 0.1456, 0.25, 0.6489], ["Br", "4c", 0.3885, 0.25, 0.4105], ["O", "4c", 0.2882, 0.25, 0.7102], ["O", "8d", 0.0719, 0.0363, 0.6178]], "relaxed_in": "r²SCAN", "starting_structure": "a measured one from the Crystallography Open Database"}, "values": {"host_band_gap_eV": 3.12, "stable_charges": null, "transition_levels": [{"charges": "+1/0", "above_valence_band_eV": null, "below_conduction_band_eV": null}, {"charges": "0/-1", "above_valence_band_eV": null, "below_conduction_band_eV": null}], "formation_energy_with_fermi_level_at_valence_band_top_eV": {"+1": 0.17, "0": null, "-1": 4.0}, "formation_energy_with_fermi_level_in_mid_gap_eV": null, "growth_for_these_energies": {"chemical_potentials_from_elements_at_0_K_eV": {"H": -1.48}, "in_equilibrium_with": ["solid AgO from the Materials Project", "solid Ag₂O from the Materials Project", "solid H₂O from the Materials Project"]}, "unpaired_electrons": {"+1": 0, "0": 1, "-1": 0}}, "ground_state": {"method": "r²SCAN", "program": "our DFT code", "energy_above_hull_meV_per_atom": 0, "magnetic_order": "none"}, "notes_on_the_results": {"notes": ["By its imaginary polar vibration the perfect crystal would distort at 0 K, and these numbers are for the undistorted form.", "Charges from +3 to −1 were calculated, in a supercell of 112 atoms whose images lie 12.2 Å apart. There, at one mean-value k-point, away from Γ, VASP relaxed 20 defect structures with PBEsol, and then, with r²SCAN, the best at each charge that the defect held. A relaxation stops, often at its first step in the second functional, once it is predicted to gain under 4 meV more in the first or 8 meV in the second, and that gain is counted. One that runs out of steps may have up to 50 meV left. The size correction (after Kumagai and Oba) uses a static permittivity taken as 9.4 to 9.7 by axis. In our DFT code's perturbation theory with r²SCAN a polar vibration is imaginary, at 61i cm⁻¹, so the crystal has no static permittivity of its own, and that vibration is taken as real and very soft.", "Aligned by the mean electrostatic potential, HSE06's valence-band top lies 0.68 eV below r²SCAN's, and its conduction-band bottom 0.43 eV above r²SCAN's, whose gap is 2.01 eV with the supercell's settings. Unless it is said below, a deep level stays put while those edges move, so its depth changes by that edge's shift.", "The charges' crossing (+1/−1) lies 1.91 eV above the valence-band top.", "At a charge of +1, it has 1 O at 1.02 Å, and one Ag atom has moved 1.3 Å away from it. At a charge of −1, it has 1 N at 1.03 Å. At a charge of 0 the defect has the localised electron. 31% of its orbital is on one N, with 50% in all on three O nearby. The N's 3 bonds to O, of 1.22 to 1.37 Å, lengthen by between 0.04 and 0.08 Å. The N moves 0.21 Å out of the plane of those three. Farther out, one Ag at 3.52 Å moves most, by 0.41 Å.", "By these energies the crystal can't form from Br₂, N₂ and O₂ at 1000 K and 1 bar (−1.08 eV for Br, −1.03 eV for N and −1.10 eV for O), so the growth that needs the least of those gases is taken, whether or not it is the best. From H₂ gas at 1000 K and 1 bar, whatever else that would form, H⁺ costs −0.59 eV with the Fermi level at the valence-band top.", "The following capture's numbers are only for information, and aren't settled, since the energy of one of its two charges isn't. At a charge of 0 the defect can capture a hole from the valence-band top, which frees 1.76 eV. The atoms then move, by 6.7 amu^½ Å in mass-weighted distance, and give 0.87 eV to phonons, so the emission peaks at 0.89 eV. Of that relaxation, 0.22 eV is the correction for the cell's size, mostly for the ions' polarisation beyond it. The motion and its forces are only those within the cell. By the forces that set off that motion, the phonons' mean energy is 71 meV, and so the Huang–Rhys factor is 12. That makes the band 0.59 eV wide at half its height in the cold, and 0.62 eV at 300 K. The two states' parabolas cross 0.23 eV up, which is the classical barrier to capture without light. Any error in HSE06's gap passes into these energies.", "At a charge of 0 the electron is loosely trapped. In our tests such ones came out up to 1.1 eV deeper than in HSE06, so that charge's energy and levels aren't settled. That charge may be the lowest in mid-gap, so the energy there isn't settled.", "These numbers aren't settled, and are only for information. The charges that came out stable are +1, 0 and −1. With the Fermi level at the valence-band top, the formation energy came out at 1.93 eV at a charge of 0. A localised carrier's energy is from an orbital of the distorted cell without it, and moves with its band edge from r²SCAN to HSE06. Counted from the valence-band top, the runs put the level (+1/0) at 1.76 eV and the level (0/−1) at 2.07 eV. In mid-gap the formation energy came out at 1.73 eV."], "on_the_method": {"known_error": "This sort of defect wasn't checked systematically, but donors' levels deeper than 0.1 eV were 0.4 eV from measured ones on average, and anion vacancies' 0.6 eV; formation energies were 0.5 eV off for Schottky and Frenkel pairs, nearly all in halides, and a like calculation of neutral oxygen vacancies was 0.8 eV off."}}, "run_times": {"this_property": ["Our DFT code, r²SCAN single point (28 atoms, 24 k-points): 21 s on 4 vCPUs (AMD EPYC).", "Our DFT code, r²SCAN single point (28 atoms, 80 k-points): 11 s on 16 vCPUs (AMD EPYC).", "Our DFT code, HSE06 single point with band energies (28 atoms, 30 k-points, bands at 3 k-points): 4.2 min on 16 vCPUs (AMD EPYC).", "Our DFT code, r²SCAN single point with band energies (28 atoms, 64 k-points, bands at 4 k-points): 11 s on 16 vCPUs (AMD EPYC).", "Our DFT code, r²SCAN DFPT Γ-point phonons, permittivity and Born charges with their ground state (28 atoms, 32 k-points, further k-points of its own for the field's response): 2.0 min on 16 vCPUs (AMD EPYC).", "pydefect, finite-size charge corrections, 33 runs: 2 to 6 s each on 4 vCPUs, summing to 1.8 min.", "Its runs, timed or not, include those on the perfect crystal, and any on an element, but not those behind its hull of competing phases."]}}